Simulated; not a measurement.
{"fragment": "Ru", "formula": "Ru", "covered_by": "Al*, 10 in the cell, or 9.3 a nm²", "face": "RuAl(100)", "about": "Part of a network of reactions for the thermal atomic layer deposition of RuAl on itself. The slab was cut from the crystal at rev-vdW-DF2's lattice (a = 2.993 Å), and is 8.8 Å thick, with its lowest 57% of atoms held and Al outermost. In rev-vdW-DF2 it had the lowest surface energy of 8 endings of 5 low-index faces that aren't polar, each in its smallest cell, at chemical potentials midway between those of the film's equilibria with its two neighbouring solids. In rev-vdW-DF2's tests of this slab with Cl, CO and an adatom, a finer k-mesh than the energies' moved an energy of adsorption by up to 0.02 eV (0.9%), a wider cell (where the site was the same) by 0.02 eV (0.9%), and more held layers by 0.02 eV (1.2%), where the percentages are of those energies' mean size.", "method": "Plane-wave PAW DFT in our DFT code. rev-vdW-DF2 made the structures and vibrations, from starts that learned potentials proposed, and r²SCAN+rVV10, optB88-vdW and RPBE are single points on those structures. optB88-vdW is close kin to rev-vdW-DF2, so their agreement shows little. RPBE has no dispersion, so it binds large fragments too weakly, to the slab and to each other. A star marks what is adsorbed. Energies are electronic, with no zero-point energy unless they say so. PET-MAD ran with D3 dispersion. The slab is Al48Ru36, with its lowest 48 atoms held, in a cell of 1.07 nm² by 25 Å, with a dipole correction. Its k-mesh is 2×2 shifted for structures and 3×3 for energies, which are extrapolated from a Gaussian smearing of 0.2 eV. Each energy had a search for lower electronic states. rev-vdW-DF2's also tested for a magnet, and the other methods have spin only where it found one. In a bond or a structure the slab's atoms are marked (s) and the layer's (l), and z is from the slab's highest atom under the layer alone. Atoms count as bonded within 1.22 times the sum of their covalent radii plus 0.1 Å, and hollows of different stacking aren't told apart. Wavenumbers are with the slab held still, so by the reduced mass the stretch of a bond to one of its atoms is too low, by up to about half where that atom is much the lighter. The layer is held still too, so the stretch of a heavy atom's bond to one of its light atoms can be several times too low. The layer serves as the surface. Its atoms stay near their places in the lowest arrangement found in which all touch the slab, and none of the slab's moves by over about 1.8 Å. Each energy is taken against that layer alone. Whatever the equation names is added to the whole layer. Whether such a layer would form, or last at a process's temperature, isn't tested here.", "the_layer_alone_in_rev-vdW-DF2": {"copies_by_their_bonds": {"Al to 4 Al": 10}, "contacts_of_bonding_length_between_copies": {"Al–Al": 17}}, "known_errors": ["Against 9 binding energies of H, O and small molecules on Ru, Rh and Ir, derived from measurements, the mean absolute error was 0.33 eV (29% of the mean size) in rev-vdW-DF2, 0.49 (43%) in r²SCAN+rVV10, 0.33 (29%) in optB88-vdW and 0.29 (25%) in RPBE. In rev-vdW-DF2, all of them were too strong. RPBE's error is mostly that of NH₃ and two alkanes, which it binds too weakly or not at all. In rev-vdW-DF2, 7 differences between them of over 0.2 eV (0.61 on average) were 25% off, and 100% had the right sign. So rev-vdW-DF2 missed our pass mark (0.2 eV and 25%, with differences under 50% off and 85% right in sign). Trends between faces are barely tested. No measured case had a halogen, a precursor or a large ligand, or was on Mo or a compound.", "That check is of clean faces. Among spectators only two values were checked, water's binding among O on Ru and CO's barrier to burning among O on Rh (with 0.44 of a layer, against the measured 0.5), and the mean absolute error was 0.18 eV (20% of the mean size) in rev-vdW-DF2, 0.33 (37%) in r²SCAN+rVV10, 0.18 (21%) in optB88-vdW and 0.27 (30%) in RPBE. These are too few for a pass.", "A lower arrangement may exist. A fragment that is no step's reactant has seldom had such a start.", "Of 161 random states and tops on covered faces, a search twice as long from another seed found one lower by over 0.1 eV for 29 (18%), by 1.12 eV at most, and only a higher one for 25. It found one for 1 of the 2 that had none.", "In 14 random cases with no spin in the narrower cells, VASP's r²SCAN+rVV10 gave the saddles' heights over their two ends within 0.008 eV of this program's on average (1.0% of their mean size), and 0.04 eV at worst."], "search": "The learned potential PET-MAD relaxed 32 starts. Another learned potential relaxed the lowest again, with more starts. DFT relaxed 2 of the proposed structures.", "reaction": "Ru(solid) → Ru*", "its_energy_eV": {"covered": {"rev-vdW-DF2": -0.27, "r²SCAN+rVV10": -0.19, "optB88-vdW": -0.33, "RPBE": -0.46, "range": "0.27 eV, 86% of their mean size (0.14 eV without RPBE)", "signs": "agree"}, "clean": {"rev-vdW-DF2": 1.54, "r²SCAN+rVV10": 1.83, "optB88-vdW": 1.37, "RPBE": 1.11}}, "rise_from_the_clean_face_eV": {"rev-vdW-DF2": -1.8, "r²SCAN+rVV10": -2.02, "optB88-vdW": -1.7, "RPBE": -1.57, "range": "0.45 eV, 25% of their mean size (0.32 eV without RPBE)", "signs": "agree"}, "in_rev-vdW-DF2": {"bonded": "Ru to 7 Al and 1 Ru", "bonded_on_the_clean_face": "Ru to 4 Al and 1 Ru", "bonds_to_the_slab_Å": {"Ru1–Al(s)": [2.51, 2.51, 2.64, 2.64], "Ru1–Al(l)": [2.61, 2.69, 2.69], "Ru1–Ru(s)": [3.07]}, "bader_charge_e": -2.45, "work_function_eV": {"the_layer_alone": 4.19, "with_it": 4.27}, "wavenumbers_cm-1": "133 134 178", "structure_Å": "Ru1 0.00 0.00 1.53; Ru(s) -0.11 -0.16 -1.53; Al(s) -2.05 -0.63 0.00; Al(s) -0.48 1.84 -0.10; Al(s) 1.88 0.27 -0.10; Al(s) 0.21 -2.14 0.00; Al(l) 1.44 2.16 1.85; Al(l) 2.09 -1.66 1.86; Al(l) -2.34 1.29 1.86"}, "run_times": ["a search for a fragment's layers with the learned potential PET-MAD (108 atoms): 731 s on 16 vCPUs (AMD EPYC).", "anneals by molecular dynamics, and relaxations with a learned potential, and not DFT (94 atoms): 96 s on one shared H100.", "relaxations with a learned potential, and not DFT, 2 runs (94 to 95 atoms): 1 to 7 s each on one shared H100.", "rev-vdW-DF2 relaxation of a slab in our DFT code, 7 runs (94 to 95 atoms): 45 to 196 s each on 16 vCPUs (AMD EPYC, Intel Xeon).", "rev-vdW-DF2 single point on a slab in our DFT code, with a search for lower electronic states, 3 runs (94 to 95 atoms): 20 to 319 s each on 16 vCPUs (AMD EPYC).", "a search for a fragment's poses with the learned potential PET-MAD (95 atoms): 133 s on 16 vCPUs (Intel Xeon).", "r²SCAN+rVV10 single point on a slab in our DFT code, with a search for lower electronic states, 2 runs (94 to 95 atoms): 155 to 222 s each on 16 vCPUs (AMD EPYC, Intel Xeon).", "optB88-vdW single point on a slab in our DFT code, with a search for lower electronic states, 2 runs (94 to 95 atoms): 44 to 47 s each on 16 vCPUs (AMD EPYC).", "RPBE single point on a slab in our DFT code, with a search for lower electronic states, 2 runs (94 to 95 atoms): 28 to 109 s each on 16 vCPUs (AMD EPYC, Intel Xeon).", "rev-vdW-DF2 force constants of an adsorbate by finite differences in our DFT code (95 atoms): 122 s on 16 vCPUs (AMD EPYC)."]}